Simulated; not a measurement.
{"formula": "CsN2H5S2O6", "space_group": "P2_12_12_1", "property": "orbital make-up of the electronic states", "method": {"name": "r²SCAN+rVV10, with Löwdin's projections of the states", "program": "our DFT code", "known_error": "In our tests on 61 crystals, our DFT code and VASP agreed within 0.05 eV on a centre and 1 point on a share nine times in ten, but another choice of orbitals often changes a share by 10 to 60% of itself, and typically moves a centre by 0.1 eV, or by 0.3 for an early metal's d and 0.7 for a metal's p."}, "notes": ["Our DFT code projects the states on free atoms' orbitals, made orthogonal by Löwdin's method, and our own script averages over energy, so counts and shares are approximate.", "A shell's centre is the mean energy of the middle 80% of its filled states, over all its element's atoms, and its marks are the means around their 10% and 90% points. Its count includes its share of the bonds, so a formally empty shell has one too.", "What a shell has below the lowest energy that is counted, as in the 2s bands of N, O and F, is left out, so its count can be short.", "Energies are from the valence-band top, and states are counted down to −12 eV, or −17 for Cs 5p. A shell may have gaps between its marks, so its centre is a mean and needn't be a level. Weight in a distant band can pull a mark far out, and the centre too.", "The shares of the highest filled and the lowest empty state are means over any states that are degenerate with them. Those within 0.3 eV can differ, since a flatter band nearby can outweigh that state.", "The empty d shell of Cs isn't projected on, so the other atoms' shares take in part of that weight.", "These states are calculated without spin–orbit coupling, which would split Cs 5p.", "The remaining notes are on the crystal's structure and ground state.", "The gap in r²SCAN+rVV10 is typically 20 to 30% too narrow, by our tests."], "caution": "Some of these results are doubtful; see the notes after them.", "values": {"filled_shells": {"Cs 5p": {"electrons_per_atom": 6.0, "centre_eV": -5.55, "lower_mark_eV": -6.2, "upper_mark_eV": -4.6}, "N 2p": {"electrons_per_atom": 4.2, "centre_eV": -5.54, "lower_mark_eV": -8.9, "upper_mark_eV": -0.8}, "H 1s": {"electrons_per_atom": 0.5, "centre_eV": -7.42, "lower_mark_eV": -9.4, "upper_mark_eV": -4.3}, "S 3p": {"electrons_per_atom": 1.4, "centre_eV": -6.43, "lower_mark_eV": -8.9, "upper_mark_eV": -4.0}, "O 2p": {"electrons_per_atom": 4.9, "centre_eV": -2.84, "lower_mark_eV": -6.6, "upper_mark_eV": -0.6}}, "shares_within_0.3_eV_of_the_valence_band_top_percent": {"O 2p": 71, "N 2p": 26, "the rest": 3}, "shares_within_0.3_eV_of_the_conduction_band_bottom_percent": {"H 1s": 15, "O 2p": 6, "N 2p": 1, "the rest": 77}, "shares_of_the_highest_filled_state_percent": {"N 2p": 58, "O 2p": 37, "the rest": 5}, "shares_of_the_lowest_empty_state_percent": {"H 1s": 14, "O 2p": 5, "N 2p": 1, "the rest": 80}}, "structure": {"cell": {"a": 5.164, "b": 6.158, "c": 24.37}, "sites": [["Cs", "4a", 0.0908, 0.025, 0.3434], ["N", "4a", 0.0183, 0.9932, 0.5411], ["N", "4a", 0.0646, 0.4948, 0.7671], ["H", "4a", 0.041, 0.6378, 0.7465], ["H", "4a", 0.0664, 0.0586, 0.5796], ["H", "4a", 0.0799, 0.8332, 0.5382], ["H", "4a", 0.0956, 0.087, 0.5097], ["H", "4a", 0.2505, 0.4849, 0.7813], ["S", "4a", 0.1444, 0.9819, 0.6817], ["S", "4a", 0.178, 0.4962, 0.4661], ["O", "4a", 0.0973, 0.1612, 0.6428], ["O", "4a", 0.1045, 0.9961, 0.2088], ["O", "4a", 0.0972, 0.7705, 0.657], ["O", "4a", 0.0865, 0.6497, 0.4262], ["O", "4a", 0.1241, 0.27, 0.4538], ["O", "4a", 0.1365, 0.5538, 0.5231]], "relaxed_in": "r²SCAN+rVV10", "starting_structure": "a measured one from the Crystallography Open Database"}, "ground_state": {"method": "r²SCAN+rVV10", "program": "our DFT code", "energy_above_hull_meV_per_atom": 58, "magnetic_order": "none"}, "notes_on_the_results": {"notes": ["The highest energy at which Cs 5p holds most of the states is −5.53 eV, with no empty range between that and the next filled states.", "The rest of the states lies in shells that aren't named, such as most elements' outer s, or in no orbital, as between the atoms. At the conduction-band bottom it is so large that the named shells are a poor description. Most metals' empty p shells aren't projected on, so their neighbours' counts and shares take in part of that weight."]}, "run_times": {"this_property": ["Our DFT code, r²SCAN+rVV10 single point with density of states (64 atoms, 60 k-points, 297-point k-mesh for the density of states): 4.4 min on 16 vCPUs (AMD EPYC)."]}}